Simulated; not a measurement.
{"formula": "Ba2MgGe2O7", "space_group": "P-42_1m", "property": "point defect", "of": {"defect": "Ba on Mg's site"}, "method": {"name": "r²SCAN supercell at one k-point, searched from several starting structures in PBEsol, corrected for its size, and set against HSE06's band edges", "program": "VASP 6.6.1, with our DFT code for the band edges and the permittivity, and pydefect 0.10.1 for the correction"}, "notes": ["Charges from +4 to −2 were calculated, in a supercell of 48 atoms whose images lie 10.1 Å apart. There, at one mean-value k-point, away from Γ, VASP relaxed 21 defect structures with PBEsol, and then, with r²SCAN, the best at each charge that the defect held. A relaxation stops, often at its first step in the second functional, once it is predicted to gain under 4 meV more in the first or 8 meV in the second, and that gain is counted. One that runs out of steps may have up to 50 meV left. The size correction (after Kumagai and Oba) uses a static permittivity of 7.7 to 8.9 by axis.", "An electron that might trap itself beside it wasn't sought. This Ba has no valence electron left to give once the defect's charge is 0, so at +2 the further holes are on the host's atoms. Only the nearest neighbours are listed, so longer bonds may be left out.", "The remaining notes are on the crystal's structure and ground state.", "The gap in r²SCAN is typically 20 to 30% too narrow, by our tests."], "caution": "Some of these results are doubtful; see the notes after them.", "structure": {"cell": {"a": 8.388, "c": 5.562}, "sites": [["Ba", "4e", 0.1651, 0.6651, 0.4911], ["Mg", "2a", 0, 0, 0], ["Ge", "4e", 0.3589, 0.8589, 0.0421], ["O", "2c", 0, 0.5, 0.8394], ["O", "4e", 0.3612, 0.8612, 0.7315], ["O", "8f", 0.0792, 0.1829, 0.8142]], "relaxed_in": "r²SCAN", "starting_structure": "a calculated one from the Materials Project"}, "values": {"stable_charges": null, "transition_levels": null}, "ground_state": {"method": "r²SCAN", "program": "our DFT code", "energy_above_hull_meV_per_atom": 0, "magnetic_order": "none"}, "notes_on_the_results": {"notes": ["The band edges are HSE06's, by our DFT code, 5.5 eV apart. Aligned by the mean electrostatic potential, HSE06's valence-band top lies 0.80 eV below r²SCAN's, and its conduction-band bottom 0.33 eV above r²SCAN's, whose gap is 4.39 eV with the supercell's settings. Unless it is said below, a deep level stays put while those edges move, so its depth changes by that edge's shift.", "The defect's levels aren't settled, since at a charge of +4 and −2 the whole cell rearranged. Started from the same rearrangement, the perfect supercell gains nothing that matters in PBEsol, so the rearrangement is the defect's own, and reaches too far for this cell.", "The study goes on without counting those runs of the defect, so none of the numbers below is settled. That leaves no calculated state at a charge of +4 and −2, though one there may be stable. It may lie far lower, so any formation energy below may be far too high, and any charge beyond those that were calculated is a guess. As the Fermi level rises through the gap, the defect's charge goes from +2 to 0. (+2/0) lies 0.78 eV above the valence-band top and 4.74 eV below the conduction-band bottom. It takes more than one electron at once, but there the charge +1 lies 0.05 eV higher with its hole self-trapped (and its self-interaction taken out), so near that a negative U isn't shown.", "At a charge of 0, it has 4 O at 2.46 Å, where Mg had 4 O at 1.97 Å. At a charge of +2, it has 4 O at 2.43 to 2.62 Å, where Mg had 4 O at 1.97 Å, and lies 0.9 Å off the site, and one O atom has moved 2.2 Å off its site, and two O have formed a bond of 1.53 Å.", "Formation energy, not settled: 2.20 eV with the Fermi level in mid-gap (0.64 eV at the valence-band top and 2.20 eV at the conduction-band bottom), under the conditions of growth that favour the defect most, with chemical potentials, counted from the elements at 0 K, of −3.52 eV for Ba and −3.20 eV for Mg, in equilibrium with solid Ba₂GeO₄ from the Materials Project and solid BaGeO₃ from OQMD. Under the conditions that favour it least, it costs 0.41 eV more.", "At a charge of +1 the defect can capture an electron from the conduction-band bottom, which frees 4.78 eV. Its luminescence isn't settled, since its levels aren't, so these numbers are only for information. The atoms then move, by 5.5 amu^½ Å in mass-weighted distance, and give 0.97 eV to phonons, so the emission peaks at 3.82 eV. Of that relaxation, 0.42 eV is the correction for the cell's size, mostly for the ions' polarisation beyond it. The motion and its forces are only those within the cell. By the forces that set off that motion, the phonons' mean energy is 52 meV, and so the Huang–Rhys factor is 19. That makes the band 0.53 eV wide at half its height in the cold, and 0.60 eV at 300 K. The two states' parabolas cross 3.8 eV up, which is the classical barrier to capture without light. Any error in HSE06's gap passes into these energies. This capture is at the level (+1/0), 0.73 eV above the valence-band top and 4.78 eV below the conduction-band bottom. That isn't among the levels above, since the state at a charge of +1 misses being stable by 0.05 eV where it comes nearest. In that state the hole traps itself. 61% of its orbital is on one O, with 11% on one Ba and 8% on another O nearby. The first O's bond to Ge, of 1.76 Å, lengthens by 0.07 Å, and its 3 bonds to Ba, of 2.46 to 2.66 Å, change by between −0.07 and +0.12 Å.", "At a charge of +4, +2 and −2 at least one starting structure didn't settle, or rearranged the whole cell, and is left out.", "These further numbers aren't settled. A state at a charge of +3 isn't counted, since this method can't put a further, loosely held hole on the same footing as the trapped first one. States at a charge of +4 and −2 aren't counted, since the whole cell rearranged. If they are counted, then by r²SCAN's own states, at +4, +3, +2, +1, 0 and −2, without the trapped one, (+3/+2) lies 0.28 eV above the valence-band top, (0/−2) lies 0.36 eV below the conduction-band bottom and the uncounted state at a charge of +4 misses being stable by 1.19 eV. A carrier in a wide orbital is counted from its band edge there, and moves with it from r²SCAN to HSE06. The energy of so spread a hole depends on the cell. At its one k-point, the perfect crystal's highest filled level lies 0.06 eV below the valence-band top."], "on_the_method": {"known_error": "This sort of defect wasn't checked systematically, but donors' levels deeper than 0.1 eV were 0.4 eV from measured ones on average, and anion vacancies' 0.6 eV; formation energies were 0.5 eV off for Schottky and Frenkel pairs, nearly all in halides, and a like calculation of neutral oxygen vacancies was 0.8 eV off."}}, "run_times": {"this_property": ["Our DFT code, r²SCAN single point (24 atoms, 24 k-points): 16 s on 4 vCPUs (AMD EPYC).", "Our DFT code, HSE06 single point with band energies (24 atoms, 16 k-points, bands at 1 k-point): 65 s on 16 vCPUs (AMD EPYC).", "Our DFT code, r²SCAN single point with band energies (24 atoms, 54 k-points, bands at 4 k-points): 25 s on 4 vCPUs (AMD EPYC).", "Our DFT code, r²SCAN DFPT Γ-point phonons, permittivity and Born charges with their ground state (24 atoms, 24 k-points, further k-points of its own for the field's response): 76 s on 16 vCPUs (AMD EPYC).", "pydefect, finite-size charge corrections, 24 runs: 2 to 3 s each on 4 vCPUs (AMD EPYC), summing to 53 s.", "Its runs, timed or not, include those on the perfect crystal, and any on an element, but not those behind its hull of competing phases."]}}